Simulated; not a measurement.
{"formula": "K6HBr5", "space_group": "C2/m", "property": "electric field gradients and quadrupole couplings", "method": {"name": "r²SCAN+rVV10", "program": "dft", "known_error": "In our tests on 74 crystals, 83 quadrupole couplings of various elements lay typically 10% from the measured ones, and within 25% four times in five, though small ones can be far off."}, "notes": ["The gradients are for atoms at rest. Vzz is the tensor's principal value of largest size. A coupling is the size of eQVzz/h, for the isotope's tabulated quadrupole moment Q (Stone, IAEA, INDC(NDS)-0833, 2021). A site's number counts its element's sites in the structure's order.", "Our tests had no ²H.", "The remaining notes are on the crystal's structure and ground state.", "The gap in r²SCAN+rVV10 is typically 20 to 30% too narrow, by our tests."], "structure": {"cell": {"a": 7.888, "b": 13.649, "c": 7.876, "beta": 109.56}, "sites": [["K", "4i", 0.2343, 0, 0.7591], ["K", "8j", 0.2373, 0.1577, 0.2393], ["H", "2a", 0, 0, 0], ["Br", "2d", 0, 0.5, 0.5], ["Br", "4g", 0, 0.334, 0], ["Br", "4h", 0, 0.1715, 0.5]], "relaxed_in": "r²SCAN+rVV10", "starting_structure": "a calculated one from the Alexandria database"}, "values": {"sites": {"K1": {"Vzz_1e21_V_per_m2": 0.61, "asymmetry": 0.37, "isotope": "39K", "quadrupole_coupling_size_MHz": 0.885, "highest_NQR_line_MHz": 0.452}, "K2": {"Vzz_1e21_V_per_m2": 0.58, "asymmetry": 0.23, "isotope": "39K", "quadrupole_coupling_size_MHz": 0.843, "highest_NQR_line_MHz": 0.426}, "H": {"Vzz_1e21_V_per_m2": 0.0}, "Br1": {"Vzz_1e21_V_per_m2": -2.14, "asymmetry": 0.25, "Vzz_axis": "along b", "isotope": "79Br", "quadrupole_coupling_size_MHz": 16.0, "highest_NQR_line_MHz": 8.07}, "Br2": {"Vzz_1e21_V_per_m2": -1.53, "asymmetry": 0.04, "Vzz_axis": "at 55° to its shortest bond (to K)", "isotope": "79Br", "quadrupole_coupling_size_MHz": 11.4, "highest_NQR_line_MHz": 5.7}, "Br3": {"Vzz_1e21_V_per_m2": -1.32, "asymmetry": 0.33, "Vzz_axis": "along a", "isotope": "79Br", "quadrupole_coupling_size_MHz": 9.88, "highest_NQR_line_MHz": 5.03}}}, "ground_state": {"method": "r²SCAN+rVV10", "program": "dft", "energy_above_hull_meV_per_atom": 18, "magnetic_order": "none"}, "notes_on_the_results": {"notes": ["By Löwdin's projections, Br1's p orbital along the axis of Vzz holds 1.93 electrons, and the two across it 1.93 each on average; Br2's p orbital along the axis of Vzz holds 1.93 electrons, and the two across it 1.93 each on average; Br3's p orbital along the axis of Vzz holds 1.93 electrons, and the two across it 1.93 each on average. These counts move charge from anions to cations, so they compare only between sites with like neighbours, and to about 0.03 electron. In our tests an imbalance of under 0.2 electron followed the gradient poorly.", "At H, Vzz is under 0.005 in size, and is counted as zero."]}, "run_times": {"this_property": ["r²SCAN+rVV10 single point with electric field gradients (12 atoms, 96 k-points): 10 s on 16 vCPUs (Intel Xeon).", "r²SCAN+rVV10 single point (12 atoms, 96 k-points): 18 s on 16 vCPUs (Intel Xeon).", "Together these used 7.5 vCPU-minutes."]}}